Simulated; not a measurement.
{"property": "core-level binding energies and their shifts (XPS)", "surface": "bare TiN(100)", "species": "SO2 (sulfur dioxide), adsorbed whole. 2 of its O are each bonded to 1 Ti of the surface; its S is bonded to 1 Ti of the surface.", "structure_from": "r²SCAN+rVV10 in our DFT code relaxed it, after a search with a learned potential. It's the lowest structure found in which the adsorbate stays whole, and its reactions, which may lead lower, weren't searched for. In that functional it lies at -2.99 eV from the clean slab and the free adsorbate.", "series": ["Core levels after adsorption of SO2 on the metals, nitrides and oxides that meet in selective deposition, changing the surface"], "slab": "The slab was cut from the bulk crystal, with 4 atomic layers. The lowest 2 are held at the bulk's places. Here its cell has 52 Ti, 52 N, 2 O and S in all, on 1.16 nm², which makes 0.86 of the added species per nm².", "definition": "A binding energy is the energy that takes one electron out of that atom's core shell, with the other electrons relaxed and the nuclei held, as in the main line of an X-ray photoelectron spectrum (XPS). It counts from the Fermi level. For a shift from a gas, the clean face's work function is added. A shift is this line less the other, so that a positive one is a higher binding energy. Its initial-state part is the change in the depth of the shell's Kohn–Sham level without a hole, and its final-state part is the rest, which is negative where the hole is better screened. Satellites, multiplets and vibrations are left out.", "method": "Plane-wave PAW DFT in VASP 6.6.1, in r²SCAN, RPBE and PBEsol, all on that one structure, with a cutoff of 450 eV, real-space projectors, Gaussian smearing of 0.15 eV, a Γ-centred 3×3 mesh, and the Coulomb kernel cut off across the vacuum. The PAW files are Ti_sv, N_GW, O and S_GW. Each energy is the difference of two self-consistent total energies, with and without the hole (ΔSCF). The hole is spherical and has no spin, and the rest of the core is frozen. The runs have no spin. The electron goes to the Fermi level. Our own classical correction, for a charge and its mirror image with the calculated dipole, takes out the repulsion of the hole's periodic images. Charges are Bader's, from critic2, and count the hole's own. They're only a rough guide to a shift, since a hole makes its atom's basin swell, and the border between two atoms of one element moves easily. So a species' gain of Bader electrons overstates what the hole draws from the slab, most of all where its atom is bonded to the surface. A bond here is a distance within about 0.4 Å of the sum of two covalent radii.", "scale": "The calculation gives only differences, so each functional is made to match one measured line of each element, which no shift depends on: S 2p3/2 at 170.2 eV in H2S gas (as given by Jolly, 1980); O 1s at 539.9 eV in H2O gas (as given by Ozaki et al., 2016); Ti 2p3/2 at 453.8 eV from the Fermi level in titanium (as given by the X-Ray Data Booklet); N 1s at 405.52 eV in NH3 gas (as given by Jana and Herbert, 2023).", "known_errors": "Our lab check was on faces of metals, clean and with atoms or small molecules. r²SCAN missed 19 measured shifts of the substrate's own top atoms by 0.07 eV on average, or 20% of their mean size (RPBE by 0.06 eV and PBEsol by 0.06 eV), and by 0.1 at most, and had the right sign in 15 of the 15 of 0.2 eV or more. It missed 34 binding energies by 0.20 eV on average, or 0.05% (RPBE by 0.26 eV and PBEsol by 0.27 eV), and by 0.7 at most. In a change of those from one species or surface to another it missed by 0.29 eV, or 23% of the changes' mean size. That met our own marks. It had no case like this one, with such a species on this sort of substrate, so these values' errors may be larger. The scale of Ti is set in a metallic crystal, and carries over to other materials less well. On such scales r²SCAN's binding energies of gases were off from measurements by -0.1 to +0.1 eV for Sn, -1.2 to -0.3 eV for Ti, -1.1 to -0.3 eV for Cr, +0.3 to +0.4 eV for Fe and +0.2 to +0.9 eV for Co (at most 0.3%), and no other element was tested. A distance between such a line and another element's has that error too, and shifts between like compounds should be surer. On the molecules by which we chose the PAW files, r²SCAN's shifts differed on average from those of all-electron PySCF, whose whole core relaxes, by 0.29 eV for S (6%; 6 molecules; 0.05 eV in the final-state part alone), 0.03 eV for O (2%; 8 molecules; 0.05 eV in the final-state part alone), 0.09 eV for Ti (3%; 3 molecules; 0.10 eV in the final-state part alone) and 0.04 eV for N (1%; 8 molecules; 0.02 eV in the final-state part alone). In tests on Al, Cu or Ru, a line moved by 0.02 eV on average and 0.07 at most with the holes twice as far apart, at the same coverage (6 holes, in PBEsol); by 0.01 eV on average and 0.02 at most with a finer k-mesh (6 holes, in PBEsol); by 0.04 eV on average and 0.14 at most with a cutoff of 600 eV and exact projectors (6 holes, in r²SCAN). At the top of a tall species the holes' distance moved one by 0.11 eV. No thicker slab of a metal was tested. No shift of a surface species from a free molecule was checked against measurements, and such a one also has the error of the face's vacuum level. The lines are for this coverage, and include the field of the species in the other cells. In three PBEsol tests outside metals, a quarter of the coverage moved a line by 0.14 to 0.37 eV, or 14 to 27% of the species' change to the vacuum level. A line also depends on its structure: bonds 0.02 Å shorter moved one molecule's Hf 4f by 0.22 eV.", "substrate": {"about": "Its own lines are of a hole in a supercell of 128 atoms of the bulk crystal, at the slab's calculated lattice. The scales' crystals have lattices of their own, so even a pure metal's line can differ a little from the one that sets its scale.", "binding_energy_eV": {"Ti 2p3/2": {"r²SCAN": 454.73, "RPBE": 454.75, "PBEsol": 454.76}, "N 1s": {"r²SCAN": 397.22, "RPBE": 397.22, "PBEsol": 397.43}}, "clean_face's_work_function_eV": {"r²SCAN": 2.71, "RPBE": 2.63, "PBEsol": 2.91}, "work_function_with_the_species_in_r²SCAN_eV": 3.68}, "lines": [{"line": "S 2p3/2", "atom": "S1", "which_is": "S in SO2, bonded to 2 O, and to Ti of the surface", "atoms_like_it_with_itself": 1, "bond_lengths_ang": {"O": [1.6, 1.6], "surface Ti": [2.59]}, "height_over_the_clean_face's_outermost_heavy_atom_ang": 2.2, "binding_energy_eV": {"r²SCAN": 164.6, "RPBE": 164.47, "PBEsol": 164.46}, "shifts": [{"from": "free SO2's S bonded to 2 O", "eV": {"r²SCAN": -7.44, "RPBE": -7.35, "PBEsol": -7.16}, "initial-state_part_in_r²SCAN_eV": -3.48, "final-state_part_in_r²SCAN_eV": -3.96}], "in_r²SCAN": {"bader_charge_without_and_with_the_hole_e": [1.22, 0.87], "species'_gain_of_bader_electrons_with_the_hole": 0.68, "correction_for_the_hole's_images_already_included_eV": -0.02}}, {"line": "O 1s", "atom": "O2", "which_is": "O in SO2, bonded to S, and to Ti of the surface", "atoms_like_it_with_itself": 2, "bond_lengths_ang": {"S": [1.6], "surface Ti": [2.03]}, "height_over_the_clean_face's_outermost_heavy_atom_ang": 2.0, "binding_energy_eV": {"r²SCAN": 530.93, "RPBE": 530.83, "PBEsol": 530.95}, "shifts": [{"from": "free SO2's O bonded to S", "eV": {"r²SCAN": -6.23, "RPBE": -6.28, "PBEsol": -6.08}, "initial-state_part_in_r²SCAN_eV": -2.69, "final-state_part_in_r²SCAN_eV": -3.54}], "in_r²SCAN": {"bader_charge_without_and_with_the_hole_e": [-1.22, -0.77], "species'_gain_of_bader_electrons_with_the_hole": 0.58, "correction_for_the_hole's_images_already_included_eV": -0.02}}, {"line": "Ti 2p3/2", "atom": "Ti3", "which_is": "surface Ti bonded to 5 N, and to S of the species", "atoms_like_it_with_itself": 1, "bond_lengths_ang": {"N": [2.07, 2.09, 2.12, 2.12, 2.17], "species S": [2.59]}, "height_over_the_clean_face's_outermost_heavy_atom_ang": -0.1, "binding_energy_eV": {"r²SCAN": 454.79, "RPBE": 454.76, "PBEsol": 454.74}, "shifts": [{"from": "the substrate's own line", "eV": {"r²SCAN": 0.06, "RPBE": 0.01, "PBEsol": -0.02}, "initial-state_part_in_r²SCAN_eV": 0.05, "final-state_part_in_r²SCAN_eV": 0.01}], "in_r²SCAN": {"bader_charge_without_and_with_the_hole_e": [1.83, 1.45], "correction_for_the_hole's_images_already_included_eV": 0.0}}, {"line": "Ti 2p3/2", "atom": "Ti4", "which_is": "surface Ti bonded to 5 N, and to O of the species", "atoms_like_it_with_itself": 2, "bond_lengths_ang": {"N": [2.09, 2.11, 2.14, 2.16, 2.2], "species O": [2.03]}, "height_over_the_clean_face's_outermost_heavy_atom_ang": 0.1, "binding_energy_eV": {"r²SCAN": 455.33, "RPBE": 455.27, "PBEsol": 455.25}, "shifts": [{"from": "the substrate's own line", "eV": {"r²SCAN": 0.61, "RPBE": 0.51, "PBEsol": 0.49}, "initial-state_part_in_r²SCAN_eV": 0.69, "final-state_part_in_r²SCAN_eV": -0.08}], "in_r²SCAN": {"bader_charge_without_and_with_the_hole_e": [1.98, 1.6], "correction_for_the_hole's_images_already_included_eV": 0.0}}], "agreement_of_the_functionals": {"shifts_whose_sign_they_agree_on": 3, "shifts_whose_sign_they_disagree_on": 0, "other_shifts_within_0.1_eV_of_zero_in_one_or_more": 1, "their_mean_span": "0.17 eV, or 5% of the shifts' mean size"}, "clean_face's_top_atoms'_binding_energies_in_r²SCAN_eV": ["Ti bonded to 5 N, 0.2 Å deep: 454.80", "Ti bonded to 6 N, 2.2 Å deep: 454.55"], "structure": {"about": "In Å, with z along the outward normal. The atoms with lines are numbered, and the rest of the species and the slab's nearest atoms follow.", "cell_ang": [[10.77, 0.0, 0.0], [0.0, 10.77, 0.0], [0.0, 0.0, 19.0]], "atoms": ["S1 0.00 0.00 0.00", "O2 0.61 1.46 -0.26", "Ti3 -1.14 -0.23 -2.31", "Ti4 0.56 2.21 -2.14", "O 1.12 -1.11 -0.26", "Ti 1.36 -1.82 -2.14", "N -1.12 -0.22 -4.38", "N 0.98 0.20 -2.48", "N -3.19 -0.64 -2.23", "N 2.62 2.68 -2.24", "N -1.55 1.85 -2.27", "N -0.72 -2.30 -2.26", "N 0.13 4.32 -2.23", "N 0.54 2.26 -4.34", "Ti -3.18 -0.63 -4.40", "Ti -1.51 1.84 -4.38", "Ti -0.68 -2.28 -4.39", "Ti 3.04 0.61 -2.40", "Ti -3.61 1.43 -2.39", "Ti -2.78 -2.71 -2.38", "Ti 0.94 0.19 -4.43", "Ti 2.19 4.73 -2.37", "Ti -1.93 3.91 -2.38", "Ti 2.59 2.68 -4.39", "N 3.45 -1.46 -2.25", "Ti 0.13 4.31 -4.38", "N 1.78 6.83 -2.23"]}, "run_times": ["the ground state of a slab in VASP, in PBEsol and then RPBE and then r²SCAN (107 atoms): 2,048 s on 16 vCPUs (Intel Xeon).", "a core hole of a slab in VASP, in PBEsol and then RPBE and then r²SCAN, 4 runs (107 atoms): 2,117 to 4,153 s each on 16 vCPUs (AMD EPYC, Intel Xeon)."]}